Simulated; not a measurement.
{"formula": "LaAgOS", "space_group": "P4/nmm", "property": "self-trapping of a carrier as a small polaron", "of": {"carrier": "electron"}, "method": {"name": "r²SCAN supercell at one k-point, searched from several distortions in PBEsol, with the carrier's self-interaction avoided by taking its energy from an orbital of the distorted, neutral cell and its forces from a run with a twentieth of it, and corrected for the cell's size", "program": "VASP 6.6.1, with our DFT code for the permittivities, and pydefect 0.10.1 for the correction", "known_error": "In 34 cases in oxides and halides, of which only three were free holes, it agreed with measurement on whether a carrier traps itself."}, "notes": ["A starting distortion around a single atom was calculated for Ag and La, and for no other element.", "The remaining notes are on the crystal's structure and ground state.", "r²SCAN puts Cu's and Ag's filled d levels too high, so such a compound's gap is typically 0.6 to 1.1 eV too narrow, and can close."], "caution": "Some of these results are doubtful; see the notes after them.", "structure": {"origin_choice": 2, "cell": {"a": 4.069, "c": 9.1}, "sites": [["Ag", "2a", 0.75, 0.25, 0], ["La", "2c", 0.25, 0.25, 0.3646], ["O", "2b", 0.75, 0.25, 0.5], ["S", "2c", 0.25, 0.25, 0.8081]], "relaxed_in": "r²SCAN", "starting_structure": "a measured one from the Crystallography Open Database"}, "values": {"trapping_energy_eV": 0.0}, "ground_state": {"method": "r²SCAN", "program": "our DFT code", "energy_above_hull_meV_per_atom": 0, "magnetic_order": "none"}, "notes_on_the_results": {"notes": ["The perfect crystal gains by a distortion that a defect or a carrier set off in another calculation, so it is probably unstable at 0 K, and these numbers are for the undistorted form.", "The supercell has 64 atoms, and its images lie 11.5 Å apart. In that cell, at one mean-value k-point, away from Γ, VASP relaxed three starting distortions with PBEsol, in which none bound the electron, and then the likeliest of them with r²SCAN. In r²SCAN, at that k-point, the undistorted cell's lowest empty orbital is 56% on S, 32% on Ag and 10% on La, counting only what lies within spheres about the atoms, which would miss much of it if it is s-like.", "No self-trapped electron was found. Held on and around one Ag (one with 4 S neighbours), it costs 0.28 eV more than a free electron at the conduction-band bottom, and is on the verge of spreading out. So the trapping energy is given as 0. A large polaron, wider than the cell, isn't ruled out."]}, "run_times": {"this_property": ["Our DFT code, r²SCAN single point (8 atoms, 64 k-points): 6 s on 4 vCPUs (AMD EPYC).", "Our DFT code, r²SCAN DFPT Γ-point phonons, permittivity and Born charges with their ground state (8 atoms, 100 k-points, further k-points of its own for the field's response): 22 s on 16 vCPUs (AMD EPYC).", "pydefect, finite-size charge corrections: 3 s on 4 vCPUs (Intel Xeon)."]}}